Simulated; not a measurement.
{"formula": "ZrS3", "space_group": "P2_1/m", "property": "the optical frequencies, with the atoms that move in each", "method": {"name": "lattice dynamics at Γ, starting from the crystal as relaxed in PBE+D3", "program": "our DFT code", "run_in": "PBE+D3", "as_run": ["Our DFT code calculated the vibrations at Γ by perturbation theory in PBE+D3, for the relaxed crystal."], "in_general": "The harmonic frequencies at the zone centre of the primitive cell are calculated in the ground state's own method and magnetic order, for a metal or an insulator. They leave out the longitudinal shift, anharmonicity and the rest of the zone, so they can't show that a crystal is stable. Against 15 or more crystals' measurements, r²SCAN's and HSE06's highest frequency was typically 2 or 3% off, more if soft. Our DFT code gives the force constants, or VASP the forces on displaced atoms, from which our own scripts take them. The scripts impose the crystal's symmetry and the acoustic sum rule, and find the modes."}, "notes": ["Our DFT code calculated the vibrations at Γ by perturbation theory in PBE+D3, for the relaxed crystal."], "values": {"lowest_optical_vibration_at_Γ_in_cm⁻¹": 79, "highest_vibration_at_Γ_without_the_longitudinal_shift_in_cm⁻¹": 514}, "structure": {"cell": {"a": 5.085, "b": 3.609, "c": 8.899, "beta": 97.04}, "sites": [["Zr", "2e", 0.2166, 0.25, 0.3436], ["S", "2e", 0.0297, 0.25, 0.8306], ["S", "2e", 0.6211, 0.25, 0.8358], ["S", "2e", 0.7377, 0.25, 0.4441]], "relaxed_in": "PBE+D3", "starting_structure": "a calculated one from the Materials Project"}, "notes_on_the_results": {"notes": ["Optical vibrations at Γ in cm⁻¹, each with the element that has the largest share of its kinetic energy: 79 (82% S), 90 (90% S), 95 (54% Zr), 115 (50% Zr), 136 (100% S), 142 (100% S), 149 (52% Zr), 214 (100% S), 222 (97% S), 240 (100% S), 240 (58% S), 242 (51% Zr), 270 (78% S), 271 (77% S), 278 (76% S), 308 (59% S), 315 (80% S), 330 (88% S), 344 (72% S), 510 (99% S), 514 (98% S). In a polar crystal these are the transverse frequencies.", "Each element's frequency in cm⁻¹, if one of its atoms moved in every primitive cell, all in step, with the other atoms held, as a root mean square over sites and directions: Zr 202 and S 268. That leaves out the forces between an atom and its own copies, the nearest 3.6 Å away, so an atom that moved alone could be far faster. The root mean square of all the frequencies at Γ, with the three acoustic ones as zero, is 253 cm⁻¹."]}, "run_times": {"this_calculation": ["Our DFT code, PBE+D3 DFPT Γ-point phonons with their ground state (8 atoms, 150 k-points): 29 s on 16 vCPUs (AMD EPYC)."]}}